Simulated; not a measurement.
{"conductor": "Ir (fcc)", "space_group": "Fm-3m (225)", "shape": "a free-standing (110) film", "atoms_in_the_bare_cut's_repeat": "Ir13", "nominal_thickness_nm_at_r²SCAN's_lattice": 1.77, "series": ["The (110) films of Ir (fcc)", "Conductors' bare films of about 1.8 nm in thickness"], "about": "The ballistic conductance counts the channels that are open along the current, with the atoms at rest. It's the most that this perfect periodic structure could pass, with ideal contacts, and isn't a resistivity: a real line conducts far less once it's longer than a mean free path, and roughness can scatter its surface's states most.", "method": "Plane-wave PAW DFT in VASP, in r²SCAN, PBEsol, RPBE and PBEsol+SOC, at 450 eV, with the datasets Ir, about 15 Å of vacuum and no dipole correction. The structure is r²SCAN's, and in PBEsol and RPBE it's scaled evenly to that method's own bulk volume, without being relaxed again. PBEsol+SOC adds spin–orbit coupling to PBEsol's converged potential, without further self-consistency. The self-consistent run, which gives the work function, has a Gaussian smearing of 0.06 eV, and k-points that span 60 Å or more. In its fixed potential we took the bands and their slopes at 1788 k-points in r²SCAN, on a mesh that is 3 times as fine near the Fermi level. Our own script then continued each level linearly across its cell of that mesh, found the chemical potential at 300 K, and averaged the number of open channels over the electrons' energies. The bulk's values are calculated likewise, along the same direction. The nominal thickness is that of a layer that holds the conductor's atoms at the bulk's mean volume for an atom. The excess energy is at 0 K, over as much of the bulk crystal as its atoms make. 1 fΩ m² is 10⁻¹⁵ Ω m², and one quantum is 77.5 µS.", "structure_found_by": "It's a flat cut through the crystal. It keeps r²SCAN's bulk lattice along its plane, in the shortest repeat. PBEsol relaxed all its atoms, both as cut and from a shaken start with no symmetry. The shaken one ended no lower, to within 6 meV, so r²SCAN then relaxed the other. Longer repeats and other packings weren't searched, so it needn't be the lowest form, and a real film might reconstruct or break up. r²SCAN's relaxation has 0.1 eV of smearing, and k-points that span 40 Å or more. With those it also tried a start with parallel moments and one with mixed signs. No moment of 0.1 μB stayed that lowers the cell by 3 meV, so the final runs start with no spin.", "tests": "Our sums gave free electrons' exact conductance within 1% in one, two and three dimensions, but they can miscount at a node or a small gap, usually upwards, unless the mesh there is very fine. Several metals' bulk conductances are within about 1% of those that a second code, our DFT code, gave by another method, and CoSi's and CuAl2's within 3%. A finer mesh moved most tested bulks' by at most about 1%. In seven films, of Cu, Ru, Mo, NiAl, MoP, CoSi and NbAs, a cutoff of 600 eV, 5 Å more vacuum, denser k-points or a finer mesh for the bands moved r²SCAN's conductance by at most 1.1%, its excess energy by 0.4% and its work function by 0.03 eV (0.7%). ", "lab_check": "The conductance hasn't been checked against measurements. The work functions missed our check, on 24 clean faces of ten elements, in films of 1.5 nm or more, against Derry, Kern and Worth's recommended values (as arXiv:1902.07811 quotes them). On average r²SCAN's were 0.28 eV (5.9%) off, PBEsol's 0.20 eV (4.2%) and RPBE's 0.41 eV (8.7%), mostly too low, where our mark was 5%. Their changes between faces were 38 to 43% off, against a mark of 35%, though about 89% had the right sign.", "results": {"r²SCAN": {"ballistic_conductance_along": {"[1-10]": {"in_quanta_of_2e2_over_h_per_nm_of_width": 33.7, "per_area_of_the_cross_section_per_fOhm_m2": 1.47, "the_bulk's_per_fOhm_m2": 2.01, "over_the_bulk's": 0.735, "quanta_with_the_chemical_potential_shifted_by_eV": {"-0.2": 33.5, "-0.1": 32.7, "+0.1": 34.6, "+0.2": 36.1}, "conductivity_over_the_bulk's_if_all_states_had_one_lifetime": 0.555}, "[001]": {"in_quanta_of_2e2_over_h_per_nm_of_width": 27.1, "per_area_of_the_cross_section_per_fOhm_m2": 1.18, "the_bulk's_per_fOhm_m2": 2.02, "over_the_bulk's": 0.585, "quanta_with_the_chemical_potential_shifted_by_eV": {"-0.2": 27.2, "-0.1": 25.1, "+0.1": 28.9, "+0.2": 29.3}, "conductivity_over_the_bulk's_if_all_states_had_one_lifetime": 0.341}}, "density_of_states_at_the_chemical_potential_per_eV_and_atom_of_the_conductor": 1.04, "the_bulk's_density_of_states": 0.876, "work_function_eV": 4.93, "excess_energy_eV_per_atom": 0.313, "excess_energy_per_nominal_surface_J_m2": 3.11}, "PBEsol": {"lengths_scaled_by": 0.9951, "ballistic_conductance_along": {"[1-10]": {"in_quanta_of_2e2_over_h_per_nm_of_width": 33.6, "per_area_of_the_cross_section_per_fOhm_m2": 1.48, "the_bulk's_per_fOhm_m2": 2.04, "over_the_bulk's": 0.724, "quanta_with_the_chemical_potential_shifted_by_eV": {"-0.2": 33.8, "-0.1": 33.0, "+0.1": 34.8, "+0.2": 36.1}, "conductivity_over_the_bulk's_if_all_states_had_one_lifetime": 0.548}, "[001]": {"in_quanta_of_2e2_over_h_per_nm_of_width": 27.2, "per_area_of_the_cross_section_per_fOhm_m2": 1.2, "the_bulk's_per_fOhm_m2": 2.06, "over_the_bulk's": 0.581, "quanta_with_the_chemical_potential_shifted_by_eV": {"-0.2": 27.8, "-0.1": 26.0, "+0.1": 29.1, "+0.2": 29.4}, "conductivity_over_the_bulk's_if_all_states_had_one_lifetime": 0.34}}, "density_of_states_at_the_chemical_potential_per_eV_and_atom_of_the_conductor": 1.04, "the_bulk's_density_of_states": 0.895, "work_function_eV": 5.04, "excess_energy_eV_per_atom": 0.332, "excess_energy_per_nominal_surface_J_m2": 3.33}, "RPBE": {"lengths_scaled_by": 1.0091, "ballistic_conductance_along": {"[1-10]": {"in_quanta_of_2e2_over_h_per_nm_of_width": 33.3, "per_area_of_the_cross_section_per_fOhm_m2": 1.44, "the_bulk's_per_fOhm_m2": 1.99, "over_the_bulk's": 0.725, "quanta_with_the_chemical_potential_shifted_by_eV": {"-0.2": 33.6, "-0.1": 32.7, "+0.1": 34.6, "+0.2": 36.4}, "conductivity_over_the_bulk's_if_all_states_had_one_lifetime": 0.551}, "[001]": {"in_quanta_of_2e2_over_h_per_nm_of_width": 27.1, "per_area_of_the_cross_section_per_fOhm_m2": 1.17, "the_bulk's_per_fOhm_m2": 2.01, "over_the_bulk's": 0.584, "quanta_with_the_chemical_potential_shifted_by_eV": {"-0.2": 27.3, "-0.1": 25.7, "+0.1": 28.8, "+0.2": 30.0}, "conductivity_over_the_bulk's_if_all_states_had_one_lifetime": 0.343}}, "density_of_states_at_the_chemical_potential_per_eV_and_atom_of_the_conductor": 1.12, "the_bulk's_density_of_states": 0.967, "work_function_eV": 4.79, "excess_energy_eV_per_atom": 0.268, "excess_energy_per_nominal_surface_J_m2": 2.61}, "PBEsol+SOC": {"lengths_scaled_by": 0.9951, "ballistic_conductance_along": {"[1-10]": {"in_quanta_of_2e2_over_h_per_nm_of_width": 31.0, "per_area_of_the_cross_section_per_fOhm_m2": 1.36, "the_bulk's_per_fOhm_m2": 1.94, "over_the_bulk's": 0.703, "quanta_with_the_chemical_potential_shifted_by_eV": {"-0.2": 30.3, "-0.1": 30.1, "+0.1": 30.9, "+0.2": 31.4}, "conductivity_over_the_bulk's_if_all_states_had_one_lifetime": 0.516}, "[001]": {"in_quanta_of_2e2_over_h_per_nm_of_width": 23.5, "per_area_of_the_cross_section_per_fOhm_m2": 1.03, "the_bulk's_per_fOhm_m2": 1.95, "over_the_bulk's": 0.531, "quanta_with_the_chemical_potential_shifted_by_eV": {"-0.2": 22.9, "-0.1": 22.9, "+0.1": 22.4, "+0.2": 22.7}, "conductivity_over_the_bulk's_if_all_states_had_one_lifetime": 0.269}}, "density_of_states_at_the_chemical_potential_per_eV_and_atom_of_the_conductor": 1.09, "the_bulk's_density_of_states": 0.91}}, "agreement_on_the_conductance_per_area": {"[1-10]": {"range_across_methods_as_percent_of_their_mean": 8, "it_is": "below the bulk's in every method"}, "[001]": {"range_across_methods_as_percent_of_their_mean": 14, "it_is": "below the bulk's in every method"}}, "inside_the_film": {"about": "In r²SCAN. The shares of the conductance along [1-10] weigh each state by its projections on the atoms' spheres, which favour d orbitals.", "layers": 13, "spacings_of_the_top_layers_in_the_bulk_and_here_A": [[1.362, 1.17], [1.362, 1.443], [1.362, 1.351]], "percent_of_the_conductance_by_layer_from_the_top": [["Ir", 10.6], ["Ir", 9.0], ["Ir", 6.1], ["Ir", 7.0], ["Ir", 6.7], ["Ir", 6.7], ["Ir", 7.6], ["Ir", 6.7], ["Ir", 6.7], ["Ir", 7.0], ["Ir", 6.1], ["Ir", 9.0], ["Ir", 10.6]]}, "structure_in_r²SCAN": {"repeat_A": [[2.724, 0.0, 0.0], [0.0, 3.8524, 0.0]], "currents'_directions": {"[1-10]": [1.0, 0.0, 0.0], "[001]": [0.0, 1.0, 0.0]}, "atoms_A": [["Ir", 0.0, 0.0, 7.612], ["Ir", 1.362, 1.926, 8.783], ["Ir", 0.0, 0.0, 10.226], ["Ir", 1.362, 1.926, 11.577], ["Ir", 0.0, 0.0, 12.902], ["Ir", 1.362, 1.926, 14.294], ["Ir", 0.0, 0.0, 15.65], ["Ir", 1.362, 1.926, 17.006], ["Ir", 0.0, 0.0, 18.398], ["Ir", 1.362, 1.926, 19.723], ["Ir", 0.0, 0.0, 21.074], ["Ir", 1.362, 1.926, 22.517], ["Ir", 0.0, 0.0, 23.688]]}, "run_times": ["r²SCAN relaxation of a bulk crystal, in VASP, 2 runs (1 atoms): 13 to 29 s each on 16 vCPUs (AMD EPYC).", "r²SCAN bands of a bulk crystal, in VASP (1 atoms): 200 s on 16 vCPUs (AMD EPYC).", "PBEsol relaxation of a bulk crystal, in VASP, 2 runs (1 atoms): 6 to 26 s each on 16 vCPUs (AMD EPYC).", "PBEsol bands of a bulk crystal, in VASP (1 atoms): 95 s on 16 vCPUs (AMD EPYC).", "RPBE relaxation of a bulk crystal, in VASP, 2 runs (1 atoms): 7 to 15 s each on 16 vCPUs (AMD EPYC).", "RPBE bands of a bulk crystal, in VASP (1 atoms): 379 s on 16 vCPUs (AMD EPYC).", "PBEsol bands with spin–orbit coupling of a bulk crystal, in VASP (1 atoms): 740 s on 16 vCPUs (AMD EPYC).", "PBEsol relaxation of a film, in VASP, 2 runs (13 atoms): 345 to 527 s each on 16 vCPUs (AMD EPYC).", "r²SCAN relaxation of a film, in VASP (13 atoms): 949 s on 16 vCPUs (AMD EPYC).", "r²SCAN single point of a film, in VASP, 2 runs (13 atoms): 1,672 to 5,232 s each on 16 vCPUs (AMD EPYC, Intel Xeon).", "r²SCAN bands of a film, in VASP (13 atoms): 12,255 s on 16 vCPUs (AMD EPYC).", "r²SCAN single point of a bulk crystal, in VASP (1 atoms): 80 s on 16 vCPUs (AMD EPYC).", "PBEsol bands of a film, in VASP (13 atoms): 5,128 s on 16 vCPUs (AMD EPYC).", "PBEsol single point of a bulk crystal, in VASP (1 atoms): 35 s on 16 vCPUs (Intel Xeon).", "RPBE bands of a film, in VASP (13 atoms): 4,063 s on 16 vCPUs (Intel Xeon).", "RPBE single point of a bulk crystal, in VASP (1 atoms): 23 s on 16 vCPUs (Intel Xeon).", "PBEsol bands with spin–orbit coupling of a film, in VASP (13 atoms): 31,365 s on 16 vCPUs (AMD EPYC)."]}